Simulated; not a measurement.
{"material": "amorphous SiO₂/largely crystalline HfO₂ with an oxide layer of 50% C and 50% Y", "family": "dipole layers between amorphous silica and largely crystalline hafnia", "design": {"dopant": "Y", "codopant": "C", "share": 50}, "added_cations_1e14_per_cm2": {"C": 3.63, "Y": 3.63}, "method": "Learned potentials made this structure. NEP89 quenched the two films, and PET-MAD relaxed them, and then, with every mass set to 25 u, melted the middle of the stack at 5000 K, held it at 3200 K for 4.5 ps, cooled it to 1400 K in 9 ps and then to 100 K, and relaxed it. r²SCAN at 500 eV (PAW, Γ point, dipole correction) then relaxed it for up to 12 steps, towards 0.12 eV/Å. Atoms tagged 0 stayed where the potentials put them, and those tagged 2 moved as one body. The undoped stacks' and crystalline oxides' values were calculated beforehand in the DFT code, with the same PAW files. A threshold shift is the vacuum step of a blank, which is the same stack with a layer of HfO₂, less this stack's. In trials with C alone, no chain of bonds joined the silica to the hafnia in 12 of 16 cells. The shift of such a cell is that of two separate faces with the oxide between them, and not of a bonded gate stack. About half of the carbon was free CO₂.", "check_against_measurements": "This method missed its check: for six elements, differences between mean shifts were 0.32 V off, where 0.25 was allowed and predicting no change gives 0.44. That supports a large change's direction, and not its size. The other quantities are unchecked. No measured shift was compared for C. Measured with Y alone, in other stacks: −0.14 V for 0.1 nm of its oxide, and −0.22 V for 0.7 nm (Zheng et al., IEEE Transactions on Electron Devices, 2022).", "limits": "There is no silicon channel, gate metal or fixed charge, and the layer was put at the interface by hand. The potentials have no explicit long-range electrostatics. PET-MAD's energies favour large dipoles more than r²SCAN's do, so it probably exaggerates differences between layers. The slab's free faces can set its gap. The melt's height is fixed by an assumed volume for each oxide, which the added thickness mostly repeats.", "note": "This is one small glass. Its step scatters from glass to glass by 0.6 to 1.2 V, depending on the layer, so only the mean of many is a prediction. A state's shares are as the DFT code divides it among the atoms, and another division would give other shares.", "zero_of_the_shifts": "The blank only adds HfO₂ to HfO₂, which should shift nothing, yet its vacuum step lies 0.26 ± 0.05 V from that of the stack with no layer, for an unknown cause. So the zero of these shifts is unsure by about that much, and those from the blank were mostly more negative than the measured ones.", "threshold_shift_of_all_cells_V": {"mean": -0.481, "standard_error": 0.088, "cells": 124, "mean_from_the_stack_with_no_layer": -0.215}, "r2SCAN": {"vacuum_step_hafnia_less_silica_eV": -1.359, "slab_gap_eV": 4.053, "highest_filled_state_shares": {"O": 0.95, "Si": 0.0, "Hf": 0.0, "Y": 0.03, "C": 0.02}, "lowest_empty_state_shares": {"O": 0.41, "Si": 0.0, "Hf": 0.59, "Y": 0.0, "C": 0.0}, "threshold_shift_V": -0.063, "largest_force_left_eV_per_angstrom": 0.223, "dopants": {"C": {"effective_coordination_number": 2.49, "oxygen_bond_angstrom": 1.223, "share_of_its_oxygens_on_Si": 0.0, "share_of_its_oxygens_on_Hf": 0.2}, "Y": {"effective_coordination_number": 5.03, "oxygen_bond_angstrom": 2.262, "share_of_its_oxygens_on_Si": 0.3, "share_of_its_oxygens_on_Hf": 0.4}}, "Si_O_Si_bridges": 46, "oxygens_on_one_Si": 4, "O_O_bonds": 0}, "structure_from_the_learned_potentials": {"cell_angstrom": [10.5, 10.5, 30.0], "elements": "O O Si O O O O O O Si Si O Si Si Si O O O Si O O O Si O O O Si Si O O Si O O O Si O Si O O Si O O O O O Si O Si O Si Si O O Si Si Si O O O O O Si O O O O Si Si O O O O Hf Hf O Hf O O Hf O Hf O O Hf Hf O Hf O Hf O O O O O O Hf O O O O O Hf O Hf O O Hf Hf O O Hf O O O O O O O O O Hf O O O O Hf O O Hf Hf Hf O O Hf O Hf Hf O O O O O Hf O Y C O O O O O Y O O O O O O O O C C Y Y O C", "tags": "1000010001111101010001000001111010010001110111011001110010010001001010101112121211112221212222111111221111212121222121221211221211112222222211221111111111111111111111", "positions_angstrom": [[5.455, 4.369, 10.288], [2.27, 1.735, 8.487], [4.449, 5.534, 6.289], [8.019, 7.15, 5.296], [8.524, 3.012, 6.521], [10.243, 5.435, 10.485], [5.318, 6.712, 5.548], [0.569, 9.319, 8.737], [6.514, 10.289, 7.787], [2.688, 0.722, 9.67], [2.473, 7.853, 11.901], [5.844, 8.65, 9.867], [0.333, 2.731, 12.823], [0.892, 10.461, 12.049], [6.81, 8.898, 8.604], [4.574, 2.007, 13.043], [5.598, 1.404, 5.924], [8.333, 9.046, 9.225], [6.651, 0.181, 6.189], [6.735, 7.722, 7.494], [9.37, 0.597, 7.94], [1.848, 9.215, 12.515], [8.494, 4.187, 7.634], [1.124, 5.967, 8.412], [9.398, 8.479, 6.987], [2.342, 7.92, 7.265], [1.857, 1.486, 6.899], [9.58, 3.956, 10.29], [3.874, 1.349, 10.545], [2.178, 6.564, 12.867], [6.588, 3.673, 11.25], [7.057, 4.287, 8.334], [3.829, 4.562, 12.845], [2.818, 5.676, 6.195], [5.484, 4.293, 8.679], [1.29, 4.032, 13.08], [4.62, 2.615, 6.422], [8.17, 0.663, 5.752], [8.886, 5.684, 7.217], [5.554, 8.693, 11.48], [9.844, 10.13, 12.284], [8.088, 5.328, 14.807], [1.88, 10.378, 6.667], [4.071, 8.022, 11.676], [10.299, 2.87, 11.274], [1.204, 5.987, 10.016], [4.791, 5.529, 7.884], [2.379, 5.012, 12.392], [6.634, 0.356, 14.871], [1.972, 9.331, 7.9], [1.638, 6.504, 6.946], [8.072, 4.096, 10.852], [1.258, 1.314, 12.974], [4.913, 3.598, 13.527], [9.27, 1.555, 6.617], [6.573, 7.714, 5.874], [1.649, 7.469, 10.527], [0.367, 1.914, 6.34], [4.869, 4.063, 5.689], [6.363, 2.06, 11.106], [4.868, 2.918, 8.023], [9.285, 6.987, 6.335], [3.149, 9.836, 8.892], [6.304, 4.036, 12.797], [9.59, 3.572, 8.662], [6.321, 9.27, 5.402], [5.042, 1.278, 11.642], [9.541, 9.507, 8.243], [1.403, 0.438, 10.596], [3.066, 2.214, 6.102], [2.253, 4.971, 10.757], [0.346, 6.641, 5.944], [6.574, 1.744, 19.329], [8.39, 4.309, 20.5], [9.979, 0.553, 21.009], [3.116, 0.757, 23.166], [6.663, 0.482, 20.983], [8.365, 9.848, 22.688], [4.79, 9.535, 20.511], [6.614, 7.444, 24.701], [9.95, 1.626, 19.223], [4.294, 9.676, 15.881], [10.048, 5.787, 21.045], [9.094, 9.582, 17.248], [10.115, 6.004, 23.178], [3.111, 4.63, 24.651], [8.368, 3.34, 24.274], [8.314, 5.713, 19.038], [4.866, 8.591, 24.272], [10.275, 8.035, 17.49], [1.366, 7.12, 22.885], [4.864, 1.875, 22.881], [4.866, 7.123, 22.883], [3.113, 9.881, 24.634], [3.018, 1.932, 17.144], [8.287, 9.548, 20.609], [2.866, 8.593, 20.172], [5.102, 8.25, 18.941], [8.323, 0.276, 18.985], [10.254, 8.578, 20.397], [10.114, 7.443, 24.7], [3.115, 6.004, 23.178], [10.099, 0.881, 17.315], [1.406, 4.744, 20.591], [9.402, 9.874, 15.258], [8.154, 8.251, 18.928], [6.614, 6.007, 23.175], [3.286, 1.715, 19.036], [10.119, 2.19, 24.694], [3.175, 0.489, 21.071], [8.365, 8.594, 24.272], [4.87, 0.421, 19.089], [8.37, 4.599, 22.695], [1.369, 1.874, 22.876], [1.361, 9.846, 22.687], [6.591, 8.423, 20.958], [6.618, 9.886, 24.644], [5.016, 5.694, 18.979], [4.871, 9.847, 22.688], [10.12, 4.632, 24.652], [1.408, 9.86, 20.625], [3.115, 2.187, 24.701], [8.29, 2.84, 18.978], [3.181, 5.737, 21.059], [4.861, 4.596, 22.695], [4.865, 3.34, 24.276], [6.619, 5.71, 21.051], [6.616, 4.633, 24.646], [4.83, 4.381, 20.469], [6.576, 6.99, 19.476], [9.943, 7.001, 19.144], [6.626, 3.223, 20.798], [8.364, 7.123, 22.883], [10.117, 0.755, 23.168], [6.615, 2.193, 24.697], [1.366, 8.59, 24.272], [6.615, 0.758, 23.169], [3.118, 7.44, 24.704], [10.115, 9.884, 24.643], [8.367, 1.874, 22.881], [1.384, 0.804, 19.228], [4.993, 2.938, 18.974], [1.368, 3.339, 24.274], [1.366, 4.595, 22.692], [3.266, 7.118, 18.54], [3.067, 9.447, 16.119], [8.944, 7.32, 13.992], [5.44, 10.27, 11.973], [0.956, 3.914, 16.574], [4.85, 3.491, 15.089], [6.766, 8.197, 12.388], [8.113, 9.572, 13.434], [2.841, 3.375, 20.151], [10.379, 3.363, 20.233], [1.256, 6.02, 19.011], [2.848, 5.24, 16.747], [6.346, 1.183, 16.91], [9.859, 2.507, 14.057], [7.137, 9.598, 16.641], [2.196, 10.251, 15.56], [8.502, 6.31, 14.386], [1.907, 4.565, 16.662], [4.391, 1.439, 15.607], [0.356, 0.96, 15.275], [2.695, 8.5, 16.891], [6.728, 0.21, 16.144]]}, "structure_after_r2SCAN": {"cell_angstrom": [10.5, 10.5, 30.0], "elements": "O O Si O O O O O O Si Si O Si Si Si O O O Si O O O Si O O O Si Si O O Si O O O Si O Si O O Si O O O O O Si O Si O Si Si O O Si Si Si O O O O O Si O O O O Si Si O O O O Hf Hf O Hf O O Hf O Hf O O Hf Hf O Hf O Hf O O O O O O Hf O O O O O Hf O Hf O O Hf Hf O O Hf O O O O O O O O O Hf O O O O Hf O O Hf Hf Hf O O Hf O Hf Hf O O O O O Hf O Y C O O O O O Y O O O O O O O O C C Y Y O C", "tags": "1000010001111101010001000001111010010001110111011001110010010001001010101112121211112221212222111111221111212121222121221211221211112222222211221111111111111111111111", "positions_angstrom": [[5.472, 4.352, 10.294], [2.27, 1.735, 8.487], [4.449, 5.534, 6.289], [8.019, 7.15, 5.296], [8.524, 3.012, 6.521], [10.256, 5.448, 10.485], [5.318, 6.712, 5.548], [0.569, 9.319, 8.737], [6.514, 10.289, 7.787], [2.747, 0.734, 9.642], [2.463, 7.862, 11.882], [5.815, 8.613, 9.826], [0.358, 2.731, 12.78], [0.923, 10.503, 12.003], [6.81, 8.898, 8.604], [4.533, 1.987, 12.897], [5.598, 1.404, 5.924], [8.329, 9.05, 9.228], [6.651, 0.181, 6.189], [6.735, 7.722, 7.494], [9.37, 0.597, 7.94], [1.826, 9.224, 12.462], [8.494, 4.187, 7.634], [1.124, 5.967, 8.412], [9.398, 8.479, 6.987], [2.342, 7.92, 7.265], [1.857, 1.486, 6.899], [9.594, 3.97, 10.284], [4.004, 1.33, 10.418], [2.184, 6.572, 12.85], [6.622, 3.68, 11.26], [7.057, 4.287, 8.334], [3.85, 4.575, 12.833], [2.818, 5.676, 6.195], [5.484, 4.293, 8.679], [1.302, 4.037, 13.079], [4.62, 2.615, 6.422], [8.17, 0.663, 5.752], [8.886, 5.684, 7.217], [5.552, 8.655, 11.439], [9.858, 10.265, 12.116], [8.948, 5.541, 14.299], [1.88, 10.378, 6.667], [4.058, 8.053, 11.671], [10.346, 2.882, 11.23], [1.219, 5.984, 10.012], [4.791, 5.529, 7.884], [2.395, 5.018, 12.39], [6.425, 0.376, 14.532], [1.972, 9.331, 7.9], [1.638, 6.504, 6.946], [8.098, 4.137, 10.875], [1.315, 1.338, 12.952], [4.887, 3.543, 13.495], [9.27, 1.555, 6.617], [6.573, 7.714, 5.874], [1.665, 7.466, 10.504], [0.367, 1.914, 6.34], [4.869, 4.063, 5.689], [6.457, 2.06, 11.083], [4.868, 2.918, 8.023], [9.285, 6.987, 6.335], [3.149, 9.836, 8.892], [6.305, 3.984, 12.818], [9.59, 3.572, 8.662], [6.321, 9.27, 5.402], [5.125, 1.263, 11.55], [9.541, 9.507, 8.243], [1.488, 0.496, 10.587], [3.066, 2.214, 6.102], [2.27, 4.968, 10.752], [0.346, 6.641, 5.944], [6.022, 1.58, 18.887], [7.82, 4.168, 20.084], [9.446, 0.391, 20.62], [2.568, 0.591, 22.742], [6.087, 0.315, 20.539], [7.818, 9.682, 22.264], [4.249, 9.384, 20.073], [6.067, 7.278, 24.277], [9.402, 1.506, 18.894], [4.092, 9.484, 15.512], [9.515, 5.653, 20.626], [8.722, 9.486, 16.886], [9.568, 5.838, 22.754], [2.564, 4.464, 24.227], [7.821, 3.174, 23.85], [7.795, 5.554, 18.621], [4.319, 8.425, 23.848], [9.962, 8.016, 17.255], [0.819, 6.954, 22.461], [4.316, 1.709, 22.457], [4.318, 6.957, 22.459], [2.566, 9.715, 24.21], [2.343, 1.742, 16.653], [7.747, 9.376, 20.196], [2.316, 8.44, 19.71], [4.565, 8.089, 18.526], [7.817, 0.125, 18.603], [9.699, 8.409, 20.074], [9.566, 7.277, 24.276], [2.568, 5.838, 22.754], [9.608, 0.823, 17.006], [0.865, 4.59, 20.173], [9.227, 9.792, 14.976], [7.66, 8.08, 18.511], [6.067, 5.841, 22.751], [2.712, 1.55, 18.588], [9.572, 2.024, 24.27], [2.636, 0.332, 20.64], [7.818, 8.428, 23.849], [4.283, 0.256, 18.626], [7.823, 4.433, 22.271], [0.822, 1.708, 22.452], [0.813, 9.68, 22.263], [6.056, 8.257, 20.527], [6.07, 9.72, 24.22], [4.486, 5.523, 18.543], [4.323, 9.681, 22.264], [9.573, 4.466, 24.228], [0.868, 9.683, 20.213], [2.568, 2.021, 24.277], [7.739, 2.686, 18.605], [2.642, 5.572, 20.628], [4.314, 4.43, 22.271], [4.317, 3.174, 23.852], [6.075, 5.556, 20.617], [6.068, 4.467, 24.222], [4.274, 4.217, 20.025], [6.05, 6.84, 19.039], [9.428, 6.851, 18.783], [6.043, 3.073, 20.355], [7.816, 6.957, 22.46], [9.57, 0.589, 22.744], [6.068, 2.027, 24.273], [0.818, 8.424, 23.848], [6.068, 0.592, 22.745], [2.57, 7.274, 24.28], [9.567, 9.718, 24.219], [7.819, 1.708, 22.457], [0.838, 0.642, 18.84], [4.417, 2.758, 18.521], [0.821, 3.173, 23.85], [0.818, 4.429, 22.269], [2.744, 6.931, 18.106], [2.859, 9.211, 15.674], [9.419, 7.493, 13.129], [5.558, 10.259, 11.88], [0.29, 3.786, 16.408], [4.705, 3.307, 15.033], [6.764, 8.121, 12.317], [8.06, 9.682, 13.143], [2.273, 3.215, 19.688], [9.819, 3.229, 19.879], [0.724, 5.845, 18.59], [2.201, 5.1, 16.261], [5.897, 0.999, 16.592], [9.837, 2.465, 13.961], [6.803, 9.481, 16.218], [2.011, 10.058, 15.151], [9.174, 6.509, 13.71], [1.246, 4.438, 16.341], [3.985, 1.274, 15.266], [0.286, 0.947, 15.231], [2.45, 8.199, 16.33], [6.401, 0.12, 15.776]]}, "run_times": ["melt and quench of 2 cells with the learned potential PET-MAD, 64 runs (166 atoms): 2,106 to 6,745 s each on 4 vCPUs (AMD EPYC, Intel Xeon).", "r²SCAN relaxation, 125 runs (166 atoms): 161 to 999 s each on 16 vCPUs (AMD EPYC, Intel Xeon).", "HSE06 single point, 4 runs (166 atoms): 435 to 1,223 s each on 16 vCPUs (AMD EPYC, Intel Xeon)."]}